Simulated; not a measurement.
{"formula": "CsNO3", "space_group": "P3_1", "property": "lattice thermal conductivity", "of": {"temperature_K": 600}, "method": {"name": "the phonons' Boltzmann equation with three-phonon, four-phonon and isotope scattering, and wave-like tunnelling between branches, on forces from r²SCAN", "program": "The DFT code, phono3py 4.13 and FourPhonon 1.3, with our own scripts for the force constants", "known_error": "In our tests near 300 K, some in PBEsol, crystals that were too anharmonic for this method or had imaginary modes came out at 0.3 to 4 times the measured value."}, "notes": ["The crystal is taken as perfectly ordered, and any mixing of its elements on one kind of site, as in a solid solution, would usually lower the conductivity, and greatly if their masses differ widely.", "An element's sites are numbered in the order in which the structure lists them.", "Wavevectors q are in the reciprocal axes of the conventional cell.", "The remaining notes are on the crystal's structure and ground state.", "The gap in r²SCAN is typically 20 to 30% too narrow, by our tests."], "caution": "Some of these results are doubtful; see the notes after them.", "values": {"conductivity_W_per_m_K": null}, "structure": {"cell": {"a": 10.881, "c": 7.709}, "sites": [["Cs", "3a", 0.0988, 0.2208, 0], ["Cs", "3a", 0.1099, 0.5548, 0.3496], ["Cs", "3a", 0.4455, 0.2296, 0.3709], ["N", "3a", 0.0963, 0.8981, 0.1346], ["N", "3a", 0.1358, 0.5978, 0.8249], ["N", "3a", 0.4673, 0.2269, 0.9029], ["O", "3a", 0.0132, 0.2347, 0.4285], ["O", "3a", 0.0687, 0.8173, 0.2617], ["O", "3a", 0.0761, 0.4678, 0.7979], ["O", "3a", 0.1018, 0.6475, 0.9511], ["O", "3a", 0.1099, 0.1059, 0.3773], ["O", "3a", 0.2326, 0.6825, 0.7237], ["O", "3a", 0.4221, 0.3088, 0.9417], ["O", "3a", 0.4228, 0.1488, 0.7724], ["O", "3a", 0.5601, 0.2232, -0.0025]], "relaxed_in": "r²SCAN", "starting_structure": "a calculated one from the Materials Project"}, "ground_state": {"method": "r²SCAN", "program": "dft", "energy_above_hull_meV_per_atom": 0, "magnetic_order": "none"}, "notes_on_the_results": {"notes": ["The conductivity isn't settled, since at 600 K the calculated widths of its phonons are on average 80.7% of their frequencies, counting none as over 100%, and we trust this perturbation theory only up to 8%. Without four-phonon scattering, whose calculated rates are unsure once they are so high, the mean width would be 15.9%. The fitted force constants give no imaginary phonon.", "The solution itself came to 2.14 W/(m K), as a mean over directions. That and the figures below may be far off, and count as no values. In our tests, crystals that were too anharmonic mostly came out at 0.4 to 0.9 times their measured conductivities, but CuI at 4 times. The force constants were fitted to the forces in 92 randomly displaced supercells, with Born charges found by perturbation theory with r²SCAN.", "By direction, the solution came to 2.15 W/(m K) in the plane of a and b, and 2.14 along c.", "The heat capacity is 2.00 MJ/(m³ K). In displacements as large as classical thermal motion's, the cubic forces are 21% of the harmonic ones. The strongest bonds set that figure, which says little of a loosely held atom. Over all the modes, most of which carry little heat, the phonons' widths are on average 80.7% of their frequencies, and would be 15.9% without four-phonon scattering. Four-phonon collisions make 85% of the scattering of those that carry the heat.", "Half of the heat is carried by phonons below 19 cm⁻¹, and nine tenths below 33, in a spectrum that reaches 1442 and whose widest gap runs from 166 to 708. Half is carried by free paths of over 0.82 nm, in modes that hold 0.21% of the heat capacity. Half is carried by phonons that are faster than 1.6 km/s, and half by those that live longer than 0.44 ps. These medians follow whichever modes still carry the heat, so more scattering can raise them.", "By frequency, 24% of the heat is carried below 15 cm⁻¹, and from there, in steps of 5 cm⁻¹, the shares are 29, 20, 14 and 9%, with 4% above 35. By branch, counted from the lowest at each wavevector, the first 6 carry 26, 45, 25, 1, 0 and 0%, and the other 129 together 3%.", "These are the 8 modes with the largest shares of the heat on this mesh of 125 wavevectors, each with its number of equivalent wavevectors, its frequency, speed and lifetime, and their joint share: branch 2 at q = (1/5, 0, 0), ×6, 13 cm⁻¹, 1.7 km/s, 0.87 ps, 11.7%; branch 3 at q = (1/5, 0, 0), ×6, 21 cm⁻¹, 2.9 km/s, 0.27 ps, 10.5%; branch 2 at q = (0, 0, 1/5), ×2, 15 cm⁻¹, 1.7 km/s, 1.6 ps, 10.4%; branch 1 at q = (1/5, 0, 0), ×6, 11 cm⁻¹, 1.6 km/s, 0.64 ps, 7.2%; branch 2 at q = (1/5, 0, 1/5), ×6, 19 cm⁻¹, 1.6 km/s, 0.57 ps, 7.2%; branch 3 at q = (0, 0, 1/5), ×2, 25 cm⁻¹, 2.7 km/s, 0.44 ps, 7.2%; branch 2 at q = (0, 1/5, 1/5), ×6, 18 cm⁻¹, 1.6 km/s, 0.52 ps, 6.5%; branch 1 at q = (0, 0, 1/5), ×2, 14 cm⁻¹, 1.6 km/s, 0.87 ps, 5.4%. The modes nearest Γ also stand for the longer waves that the mesh misses, so their shares, and those of the lowest frequencies, depend on the mesh. The four-phonon rates are sampled at random, so the lifetime and share of a mode that is scattered mostly that way can be far off.", "It would be 4% higher without four-phonon scattering, the same with one isotope of each element, and the same by relaxation times. Tunnelling between modes gives 100% of it, or 2.1 W/(m K), which is left out of the shares of the heat above. In grains of 100 nm, whose walls scatter every phonon, it is 2.14 W/(m K), or 100% as much. That includes 2.1 W/(m K) of tunnelling, which was calculated again with the walls' scattering added to the modes' widths. Of the heat in those grains, tunnelling aside, half is carried below 19 cm⁻¹ and nine tenths below 33, and the lowest three branches carry 96%. Tunnelling isn't calculated again for the mean values without four-phonon scattering and with one isotope of each element, but is held at 2.1 W/(m K).", "By the fitted force constants, the lowest optical mode at Γ is 35 cm⁻¹, moving the atoms mostly perpendicular to c, with 84% of its kinetic energy on Cs (45% on Cs1 and 23% on Cs3) and 14% on O; and the lowest mode of the waves that double the cell, at M, is 25 cm⁻¹, with 71% of its kinetic energy on Cs (40% on Cs3 and 18% on Cs2) and 23% on O. Under 40 cm⁻¹ the fit can be off by tens of cm⁻¹, and can hide a weak instability. A mode can be low because its atoms are heavy, so these shares needn't show which atom is held most loosely.", "At 600 K its phonons are strongly damped. Heat then also shifts their frequencies, which is left out, and can change the value by a third or more. The widths and the four-phonon share may be too high, and the conductivity too low, since the crystal has stiff bonds, with phonons up to 1442 cm⁻¹, and where such bonds swing, as in a molecular ion, this method can overstate four-phonon scattering.", "A separate calculation of its harmonic spectrum, by frozen waves, found no imaginary mode at its own wavevectors."]}, "run_times": {"this_property": ["Drawing of randomly displaced supercells: 8 s on 4 vCPUs (AMD EPYC).", "r²SCAN single point, 96 runs: from 8 s (135 atoms, 2 k-points) to 76 s (225 atoms, 4 k-points) on 16 vCPUs, summing to 40 min.", "r²SCAN DFPT permittivity and Born charges with their ground state (45 atoms, 12 k-points, further k-points of its own for the field's response): 26 s on 16 vCPUs (AMD EPYC).", "phono3py and FourPhonon, phonon Boltzmann transport with three-phonon scattering and randomly sampled four-phonon processes, after a fit of force constants to given forces (45 atoms, 125 three-phonon q-points): 24 min on 32 vCPUs (AMD EPYC).", "Together these used 23 vCPU-hours."]}}